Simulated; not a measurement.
{"formula": "Ag2MoI4O14", "space_group": "C2/c", "property": "the band gap in LAK, TASK, mTASK or HLE17, semilocal stand-ins for a hybrid", "method": {"name": "a meta-GGA made for gaps, starting from the crystal as relaxed in r²SCAN", "program": "VASP 6.6.1", "settings": {"functional": "HLE17"}, "run_in": "HLE17", "in_general": "Each meta-GGA is self-consistent on the ground state's structure and magnetic order, without spin–orbit coupling. Against measured gaps, our mean signed errors for s–p semiconductors and for insulators over 4.5 eV were: TASK +0.1 and −0.5 eV, mTASK +0.4 and +0.5, LAK −0.2 and −2.4, HLE17 −0.3 and −1.7, and r²SCAN −0.6 and −2.5. All were low for oxides with empty d shells, and TASK averaged −0.7 in oxides and fluorides. VASP gives the levels, and our own scripts find the band edges. Any check in GPAW calls Libxc through a wrapper of our own for LAK and HLE17, and makes some of its PAW files afresh.", "caveats": ["HLE17's authors scaled its exchange and correlation empirically, partly to match semiconductors' measured band gaps, and this crystal may have been among those used."]}, "values": {"band_gap_in_HLE17_in_eV": 2.08, "excess_of_the_least_direct_gap_over_the_band_gap_in_HLE17_in_eV": 0.08}, "structure": {"cell": {"a": 12.571, "b": 5.702, "c": 17.516, "beta": 99.07}, "sites": [["Ag", "8f", 0.1747, -0.0014, 0.4615], ["Mo", "4e", 0, 0.9264, 0.25], ["I", "8f", 0.0435, 0.4134, 0.5886], ["I", "8f", 0.2125, 0.5048, 0.8265], ["O", "8f", 0.0128, 0.151, 0.8592], ["O", "8f", 0.0493, 0.3062, 0.9976], ["O", "8f", 0.1093, 0.1107, 0.2552], ["O", "8f", 0.1146, 0.3707, 0.7491], ["O", "8f", 0.1224, 0.3899, 0.3907], ["O", "8f", 0.1619, 0.2553, 0.5681], ["O", "8f", 0.2362, 0.2547, 0.1213]], "relaxed_in": "r²SCAN", "starting_structure": "a measured one from the Crystallography Open Database"}, "notes_on_the_results": {"notes": ["Band gap in HLE17, by VASP, on the structure that r²SCAN gave: 2.08 eV, indirect, from the zone-boundary point k = (1, 0, 0) to a point near k = (0.02, 0.49, 0). The least direct gap is 2.16 eV, at the zone-boundary point k = (1, 0, 0). Here k is in the reciprocal axes of the conventional cell.", "Band gap in r²SCAN itself, by our DFT code in the ground state: 2.12 eV, indirect, from the zone-boundary point k = (1, 0, 0) to a point near k = (0.07, 0.46, −0.01)."]}, "run_times": {"this_calculation": ["VASP, HLE17 ground state and band-edge search (42 atoms, 15 k-points): 44 min on 16 vCPUs (AMD EPYC)."]}}